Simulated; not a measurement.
{"formula": "Li4P2S6", "space_group": "P-3m1", "property": "point defect", "of": {"defect": "Br on S's site", "site": ["S", "6i", 0.2253, 0.7747, 0.2392]}, "method": {"name": "HSE06 supercell at one k-point, with the atoms held where r²SCAN left them after a search in PBEsol, and corrected for its size", "program": "VASP 6.6.1, with our DFT code for the band gap and the permittivities, and pydefect 0.10.1 for the correction"}, "notes": ["Charges from +1 to −1 were calculated, in a supercell of 72 atoms whose images lie 10.5 Å apart. There, at one mean-value k-point, away from Γ, VASP relaxed twelve defect structures with PBEsol, and then, with r²SCAN, the best at each charge that the defect held. A relaxation stops, often at its first step in the second functional, once it is predicted to gain under 4 meV more in the first or 8 meV in the second, and that gain is counted. One that runs out of steps may have up to 50 meV left. The size correction (after Kumagai and Oba) uses a static permittivity of 9.2 to 11.3 by axis. Of three sites it is on the one that is lowest at a charge of +1, by 0.02 and 0.02 eV in PBEsol. Its other charges were started only there, and on another site its levels may differ.", "Only the nearest neighbours are listed, so longer bonds may be left out.", "The remaining notes are on the crystal's structure and ground state.", "The gap in r²SCAN is typically 20 to 30% too narrow, by our tests."], "caution": "Some of these results are doubtful; see the notes after them.", "values": {"host_band_gap_eV": 3.72, "stable_charges": [1, 0, -1], "transition_levels": [{"charges": "+1/0", "above_valence_band_eV": 1.98, "below_conduction_band_eV": 1.75}, {"charges": "0/-1", "above_valence_band_eV": 2.19, "below_conduction_band_eV": 1.53}]}, "structure": {"cell": {"a": 10.541, "c": 6.608}, "sites": [["Li", "6g", 0.3331, 0, 0], ["Li", "6h", 0.3335, 0, 0.5], ["P", "2c", 0, 0, 0.3302], ["P", "2d", "1/3", "2/3", 0.1654], ["P", "2d", "1/3", "2/3", 0.8239], ["S", "6i", 0.1082, 0.8918, 0.7412], ["S", "6i", 0.2253, 0.7747, 0.2392], ["S", "6i", 0.4416, 0.5584, 0.7534]], "relaxed_in": "r²SCAN", "starting_structure": "a calculated one from the Materials Cloud three-dimensional crystals database, as copied in the data set Massive Atomic Diversity"}, "ground_state": {"method": "r²SCAN", "program": "our DFT code", "energy_above_hull_meV_per_atom": 0, "magnetic_order": "none"}, "notes_on_the_results": {"notes": ["VASP then ran HSE06 on three of the defect's structures and on the perfect cell, with the atoms held. Those are the states that were stable in r²SCAN or might become so, and the hybrid hasn't tested any other charge. The valence-band top is the perfect cell's highest level, moved by r²SCAN's step from its k-point to the true top, and the gap of 3.7 eV is HSE06's by our DFT code.", "As the Fermi level rises through the gap, the defect's charge goes from +1 to 0, then −1. (+1/0) lies 1.98 eV above the valence-band top and 1.75 eV below the conduction-band bottom. (0/−1) lies 2.19 eV above the valence-band top and 1.53 eV below the conduction-band bottom.", "Counting from the valence-band top, the study from r²SCAN's energies, in the same gap, has (+1/0) at 1.93 eV; (0/−1) at 2.34 eV.", "At a charge of +1, it has 1 P at 2.33 Å and 2 Li at 2.76 to 2.80 Å, where S had 1 P at 2.03 Å and 2 Li at 2.59 Å. At a charge of 0, with one unpaired electron and 67% of the atoms' spin on one P and one Br, it has 4 Li at 2.60 Å and 1 P at 2.72 Å, where S had 1 P at 2.03 Å and 4 Li at 2.59 to 2.68 Å, and lies 0.4 Å off the site. At a charge of −1, it has 4 Li at 2.46 to 2.55 Å and 1 P at 2.92 Å, where S had 1 P at 2.03 Å and 3 Li at 2.59 to 2.68 Å, and lies 0.7 Å off the site.", "The charge 0 is stable by only 0.10 eV, which is within this method's error, so it may not be stable at all. HSE06 often makes so wide a gap too narrow, by a few tenths of an eV or, in the widest, by over 2 eV, so levels may lie further from one edge or both than is given, and one just inside the true gap may be missed.", "The remaining notes are on the crystal's structure and ground state.", "Learned potentials relaxed some other structures of this formula and put them higher, and DFT didn't calculate them, so one may still be lower."], "on_the_method": {"known_error": "Twenty donors' levels were 0.13 eV from measured ones on average, but the eight deeper than 0.1 eV were 0.3 off and the worst 1.2."}}, "run_times": {"this_property": ["Our DFT code, r²SCAN single point (36 atoms, 18 k-points): 13 s on 4 vCPUs (Intel Xeon).", "Our DFT code, HSE06 single point with band energies (36 atoms, 9 k-points, bands at 2 k-points): 2.0 min on 16 vCPUs (Intel Xeon).", "Our DFT code, r²SCAN single point with band energies (36 atoms, 36 k-points, bands at 4 k-points): 13 s on 16 vCPUs (AMD EPYC).", "Our DFT code, r²SCAN DFPT Γ-point phonons, permittivity and Born charges with their ground state (36 atoms, 18 k-points, further k-points of its own for the field's response): 63 s on 16 vCPUs (Intel Xeon).", "pydefect, finite-size charge corrections, 13 runs: 2 to 3 s each on 4 vCPUs (AMD EPYC), summing to 30 s.", "Its runs, timed or not, include those on the perfect crystal, and the semilocal search for the defect's structures."]}}